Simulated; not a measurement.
{"formula": "Tl2CO3", "space_group": "C2/m", "property": "surface energy and band edges", "of": {"face": "(0 0 1)", "termination": "O, with Tl at 0.40 Å beneath it as cut"}, "method": {"name": "r²SCAN+rVV10 on a slab, with HSE06 for the band edges that are marked so", "program": "dft", "known_error": "In our tests on ten faces, ionisation energies were on average 0.4 eV off in HSE06 and 0.8 in r²SCAN, and up to 1.1 and 1.7 too low (MgO), and seven faces' affinities 0.3 and 0.4 eV off on average, and up to 0.9 and 1.2; the surface energy is untested."}, "notes": ["Layers, chains or molecules can stay where the learned potential left them, with forces under the limit, so the outer atoms' moves are unsure.", "The cut breaks 6.1 Tl–O (2.69 Å) bonds per nm², besides 6.1 Tl–O (3.14 Å) contacts, for the two new faces together.", "The slab is bare and stoichiometric. A learned potential (PET-OMat) chose its cut and starting positions, from which r²SCAN+rVV10 relaxed it, with its middle held. A reconstruction may have been missed.", "The remaining notes are on the crystal's structure and ground state.", "The gap in r²SCAN+rVV10 is typically 20 to 30% too narrow, by our tests.", "With spin–orbit coupling a gap in r²SCAN+rVV10 is usually too narrow, so it needn't be nearer the real one than the gap without."], "structure": {"cell": {"a": 12.233, "b": 5.34, "c": 7.462, "beta": 122.83}, "sites": [["Tl", "4i", 0.0825, 0, 0.3056], ["Tl", "4i", 0.3652, 0, 0.2401], ["C", "4i", 0.3386, 0, 0.8064], ["O", "4i", 0.3333, 0, 0.6302], ["O", "8j", 0.1582, 0.2906, 0.103]], "relaxed_in": "r²SCAN+rVV10", "starting_structure": "a calculated one from the Materials Project", "slab": {"atoms": 36, "thickness_A": 18.8, "surface_cell": {"a": 5.34, "b": 6.67, "gamma": 113.6}}}, "values": {"surface_energy_J_per_m2": 0.25, "ionisation_energy_eV": 5.88, "electron_affinity_eV": 2.86, "ionisation_energy_hse06_eV": 6.19, "electron_affinity_hse06_eV": 2.59, "gap_at_face_eV": 3.03, "tensile_surface_stress_averaged_over_directions_N_per_m": 0.1, "outer_atoms_move_out_from_slab_middle_A": {"O": -0.24}}, "ground_state": {"method": "r²SCAN+rVV10", "program": "dft", "energy_above_hull_meV_per_atom": 0, "magnetic_order": "none"}, "notes_on_the_results": {"notes": ["The values leave out spin–orbit coupling, which takes the crystal's gap from 3.03 to 2.90 eV, and can move both band edges."]}, "run_times": {"this_property": ["The learned potential PET-OMat, first guess at the structure, which DFT may not use (12 atoms): 11 s on 4 vCPUs (AMD EPYC).", "The learned potential PET-OMat, screening and relaxations of candidate slabs, 3 runs (at most 128 atoms): from 73 s (1 face) to 8.9 min (14 faces) on 16 vCPUs (AMD EPYC), summing to 13 min.", "r²SCAN+rVV10 relaxation in a fixed cell, 6 runs (9 k-points, cell with vacuum): from 10 s (24 atoms, 7 steps) to 30 s (72 atoms, 6 steps) on 16 vCPUs (AMD EPYC), summing to 1.8 min.", "r²SCAN+rVV10 single point, 8 runs: from 8 s (12 atoms, 60 k-points) to 47 s (48 atoms, 3 k-points, cell with vacuum) on 4 vCPUs, summing to 3.4 min.", "r²SCAN+rVV10 single point, 4 runs (cell with vacuum): from 12 s (36 atoms, 16 k-points) to 47 s (72 atoms, 8 k-points) on 16 vCPUs, summing to 87 s.", "r²SCAN+rVV10 single point with band energies, 3 runs (cell with vacuum): from 22 s (36 atoms, 16 k-points, bands at 26 k-points) to 41 s (72 atoms, 8 k-points, bands at 18 k-points) on 16 vCPUs (AMD EPYC), summing to 87 s.", "r²SCAN+rVV10 single point with band energies, 2 runs (12 atoms, bands at 1 k-point): 4 s (36 k-points) and 8 s (30 k-points) on 4 vCPUs (AMD EPYC).", "HSE06 single point with band energies (12 atoms, 30 k-points, bands at 5 k-points): 8 s on 16 vCPUs (AMD EPYC).", "HSE06 single point, 3 runs (cell with vacuum): from 20 s (24 atoms, 9 k-points) to 45 s (48 atoms, 3 k-points) on 16 vCPUs (AMD EPYC), summing to 88 s.", "Together these used 5.4 vCPU-hours.", "These runs were for 3 cuts of its faces together."]}}